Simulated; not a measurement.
{"formula": "ZnBeSi2N4", "space_group": "I-4", "property": "lattice thermal conductivity", "of": {"temperature_K": 600}, "method": {"name": "the phonons' Boltzmann equation with three-phonon, four-phonon and isotope scattering, and wave-like tunnelling between branches, on forces from r²SCAN", "program": "The DFT code, phono3py 4.13 and FourPhonon 1.3, with our own scripts for the force constants", "known_error": "In our test of r²SCAN near 300 K on 44 crystals that are bonded in three dimensions, it lay typically 13% above single crystals' measured values and 50% above polycrystals', and one in ten was off by a factor of 2."}, "notes": ["Zn and Be are ordered here on sites with like surroundings, over which a real sample may mix them at random. The conductivity is the ordered model's. Scattering by disorder is left out, so the disordered alloy's may be several times lower, above all where it mixes unlike masses.", "The conductivity is a mean over directions, for the perfect lattice as it is at 0 K, whether or not that survives to this temperature.", "The force constants were fitted to the forces in 178 randomly displaced supercells, with Born charges found by perturbation theory with r²SCAN.", "The strongest bonds set the cubic forces' share, which says little of a loosely held atom.", "The carriers' medians are weighted by the heat that each mode carries, and that of the free path needn't be the product of the other two. These medians follow whichever modes still carry the heat, so more scattering can raise them.", "Branches are counted from the lowest at each wavevector.", "The phonons' mesh has 1,210 wavevectors, and a listed mode's share of the heat is that of all its equivalent wavevectors together. The modes nearest Γ also stand for the longer waves that the mesh misses, so their shares, and those of the lowest frequencies, depend on the mesh.", "Tunnelling between branches is in the conductivity, and is left out of the shares of the heat and of the medians.", "The grains' walls are taken to scatter every phonon. The values by axis within one grain have the bulk crystal's tunnelling.", "An element's sites are numbered in the order in which the structure lists them.", "Wavevectors q are in the reciprocal axes of the conventional cell.", "The remaining notes are on the crystal's structure and ground state.", "The gap in r²SCAN is typically 20 to 30% too narrow, by our tests."], "structure": {"cell": {"a": 4.24, "c": 8.256}, "sites": [["Zn", "2a", 0, 0, 0], ["Be", "2c", 0, 0.5, 0.25], ["Si", "2b", 0, 0, 0.5], ["Si", "2d", 0, 0.5, 0.75], ["N", "8g", 0.219, 0.2311, 0.6336]], "relaxed_in": "r²SCAN", "starting_structure": "a calculated one from the Open Quantum Materials Database"}, "values": {"conductivity_W_per_m_K": 21, "conductivity_by_axis_W_per_m_K": {"a": 20, "b": 20, "c": 24}, "isotopically_pure_conductivity_W_per_m_K": 22, "conductivity_in_100_nm_grains_W_per_m_K": 12, "conductivity_by_axis_within_one_100_nm_grain_W_per_m_K": {"a": 12, "b": 12, "c": 13}, "frequency_below_which_heat_is_carried_in_100_nm_grains_cm-1": {"50%": 153, "90%": 470}, "percent_of_heat_by_the_lowest_three_branches_in_100_nm_grains": 63, "lattice_thermal_diffusivity_mm2_per_s": 5.7, "isochoric_heat_capacity_MJ_per_m3_K": 3.79, "heat_carriers": {"median_free_path_nm": 65, "median_speed_km_per_s": 4.8, "median_lifetime_ps": 12, "percent_of_heat_capacity_that_carries_half_the_heat": 0.72}, "frequency_below_which_heat_is_carried_cm-1": {"50%": 109, "90%": 406}, "percent_of_heat_by_frequency_cm-1": {"0 to 100": 43, "100 to 200": 35, "200 to 300": 5, "300 to 400": 6, "400 to 500": 5, "500 to 600": 1, "over 600": 4}, "percent_of_heat_by_branch": {"1": 38, "2": 20, "3": 20, "4": 2, "5": 2, "6": 5, "7 to 24": 12}, "modes_that_carry_the_most_heat": [{"branch": 1, "at": "q = (1/11, 0, 1/5)", "equivalent_wavevectors": 8, "frequency_cm-1": 51, "speed_km_per_s": 4.8, "lifetime_ps": 120, "percent_of_heat": 8.1}, {"branch": 3, "at": "q = (1/11, 0, 0)", "equivalent_wavevectors": 4, "frequency_cm-1": 65, "speed_km_per_s": 8.9, "lifetime_ps": 38, "percent_of_heat": 4.6}, {"branch": 1, "at": "q = (1/11, 1/11, 0)", "equivalent_wavevectors": 4, "frequency_cm-1": 47, "speed_km_per_s": 4.7, "lifetime_ps": 130, "percent_of_heat": 3.9}, {"branch": 3, "at": "q = (0, 0, 1/5)", "equivalent_wavevectors": 2, "frequency_cm-1": 74, "speed_km_per_s": 8.9, "lifetime_ps": 53, "percent_of_heat": 3.7}, {"branch": 3, "at": "q = (1/11, 0, 1/5)", "equivalent_wavevectors": 8, "frequency_cm-1": 110, "speed_km_per_s": 9.2, "lifetime_ps": 14, "percent_of_heat": 3.4}, {"branch": 2, "at": "q = (1/11, 1/11, 1/5)", "equivalent_wavevectors": 8, "frequency_cm-1": 72, "speed_km_per_s": 5.6, "lifetime_ps": 27, "percent_of_heat": 2.1}, {"branch": 3, "at": "q = (1/11, 1/11, 0)", "equivalent_wavevectors": 4, "frequency_cm-1": 99, "speed_km_per_s": 9.2, "lifetime_ps": 16, "percent_of_heat": 1.8}, {"branch": 1, "at": "q = (1/11, 1/11, 1/5)", "equivalent_wavevectors": 8, "frequency_cm-1": 67, "speed_km_per_s": 5.0, "lifetime_ps": 28, "percent_of_heat": 1.8}], "heat_capacity_weighted_anharmonic_linewidth_percent_of_frequency": 0.92, "cubic_forces_at_classical_thermal_displacements_percent_of_harmonic": 16, "four_phonon_percent_of_heat_carrying_phonons_scattering": 6, "tunnelling_percent_of_conductivity": 2}, "ground_state": {"method": "r²SCAN", "program": "dft", "energy_above_hull_meV_per_atom": 51, "magnetic_order": "none"}, "notes_on_the_results": {"notes": ["The conductivity would be 7% higher without four-phonon scattering, and unchanged in the relaxation-time approximation.", "Our own correction for the longest sound waves, which phono3py's mesh samples poorly, gives 14% of the conductivity.", "By the fitted force constants, the lowest optical mode at Γ is 242 cm⁻¹, moving the atoms mostly along c, with 61% of its kinetic energy on Zn, 24% on Si (18% on Si1) and 13% on N; and the lowest mode of the waves that double the cell, at q = (1/2, 0, 1/2), is 162 cm⁻¹, moving the atoms mostly along c, with 82% of its kinetic energy on Zn.", "A separate calculation of its harmonic spectrum, by frozen waves, found no imaginary mode at its own wavevectors."]}, "run_times": {"this_property": ["Drawing of randomly displaced supercells: 2 s on 4 vCPUs (Intel Xeon).", "r²SCAN single point, 182 runs: from 6 s (24 atoms, 12 k-points) to 17 s (40 atoms, 16 k-points) on 4 vCPUs (AMD EPYC), summing to 30 min.", "r²SCAN DFPT permittivity and Born charges with their ground state (8 atoms, 128 k-points, further k-points of its own for the field's response): 13 s on 4 vCPUs (AMD EPYC).", "phono3py and FourPhonon, phonon Boltzmann transport with three-phonon scattering and randomly sampled four-phonon processes, after a fit of force constants to given forces (8 atoms, 1,210 three-phonon q-points): 5.1 min on 16 vCPUs (AMD EPYC).", "Together these used 3.4 vCPU-hours."]}}